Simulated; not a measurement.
{"material": "amorphous ZrO₂", "defect": "interstitial H", "method": "These results are calculated by density functional theory, in the hybrid HSE06 unless a key names another functional. The film is modelled by 6 periodic cells, with no surface, which were chosen from 12 for a low energy and a wide gap. First the learned potential PET-MAD-S 1.6 quenched them from the melt at about 70 K/ps, with springs to keep hot anions from pairing. r²SCAN then aged each by keeping whichever of over 100 local disturbances lowered it, and r²SCAN+rVV10 relaxed it to zero stress. Plain r²SCAN then relaxed its atoms once more. Each site is a random hollow of a cell. The film only relaxes about the defect, and isn't melted or annealed with it, so an impurity that was there during growth may be bonded otherwise. The search can move the defect by a bond or more, and to another place at each charge. Our plane-wave PAW DFT code relaxed each charge at fixed volume and spin, first in r²SCAN (500 eV) from distorted starts and from the neighbouring charges' structures, and then in HSE06 (450 eV) from the best of those, at Γ. Spin–orbit coupling and zero-point motion are left out. Charged cells have Kumagai and Oba's correction, and vertical levels that of Gake et al., both in our own code, with the film's dielectric constants from perturbation theory in r²SCAN, at Γ in one to three of its cells.", "known_error": "In our tests, mostly on vacancies, H and main-group guests in oxides and nitrides, a site's thermodynamic level in HSE06 moved by 0.05 eV in VASP at the same structures (root mean square), by 0.2 in a cell four times as large, and by 0.2 with 60% more starts, which moved a mean of six sites by 0.1. Most hardly moved, and a few by 1 eV or more. Those starts moved HSE06's vertical levels by 0.4 eV, and formation energies in both HSE06 and r²SCAN by 0.2, apart from two sites in Si₃N₄. Where we compared them, HSE06's gaps of such cells lay from about 1.5 eV under measured ones (SiO₂ and AlN) to about 1 over (Nb₂O₅), so whether a level near an edge is in a real film's gap isn't settled.", "check_against_measurements": "In HSE06, eleven vertical levels in amorphous oxides were 0.9 eV from measured absorption, photoemission and detrapping energies (root mean square), which misses our bar of 0.6, though an absorption also has the attraction that these leave out. The error in a change was 1.2 eV, against 2.1 for predicting none. HSE06's thermodynamic levels in two silicate glasses failed against redox potentials in melts: under 80% of pairs were in order, and changes were worse than predicting none. A melt compensates each charge and these cells don't, and the errors follow the defect's charge, by about 1 eV for each unit.", "definitions": "A level is the Fermi level at which two relaxed charges are equal in energy, whatever barrier lies between them. A vertical level keeps the atoms of its first charge, and has no attraction between electron and hole. Each method's edges are its own highest filled and lowest empty levels of the same cell with nothing added. They can be tail states, and they and the film's own traps can lie on the miscoordinated atoms that a fast quench leaves. U is the level at which a charge gains an electron less that at which it loses one. It is given only at sites where every carrier is on or beside the defect, so its mean needn't be the difference of the mean levels. A carrier counts as spread if under about half of it lies in a sphere of 15 atoms' volume. So small a cell can't hold a shallow, hydrogen-like state. A state with no unpaired electron is spin-restricted. Each method has its own state of each charge, which is the lowest that it found, except that one with a spread carrier has to be 0.7 eV lower to count, and one with a carrier trapped elsewhere 0.5 eV. Charges that weren't tried can be lower, as the film itself can trap further carriers. A bond is any contact within 0.45 Å of the covalent radii's sum that no third atom bridges at over 80°. Formation energies have the Fermi level at the method's own valence edge, and exchange atoms with H₂ molecules. They leave out what the glass itself gained, where undoing the defect shows a gain. An atom's spin or share is that in its Voronoi cell.", "charges_tried": ["+1", "0", "−1"], "site": "11 of 12", "place_angstrom": [6.11, 4.08, 3.5], "the_host_cells_atoms_by_number_of_bonds_in_r2scan": {"O": {"2": 2, "3": 42, "4": 27, "5": 1}, "Zr": {"5": 1, "6": 13, "7": 16, "8": 6}}, "structure_before_relaxing_made_from_the_r2scan_host": {"lattice_angstrom": [[11.204, 0.225, 0.148], [0.222, 10.818, -0.21], [0.147, -0.21, 11.094]], "positions_angstrom": {"O1": [10.89, 10.2, 6.5], "O2": [0.36, 4.47, 8.98], "O3": [2.7, 1.7, 4.26], "O4": [1.97, 10.28, 7.81], "O5": [10.08, 2.82, 10.54], "O6": [5.48, 2.83, 4.78], "O7": [5.04, 0.45, 3.21], "O8": [6.17, 8.89, 4.09], "O9": [1.92, 9.09, 10.5], "O10": [4.14, 3.15, 9.76], "O11": [0.84, 1.11, 2.37], "O12": [7.77, 1.85, 2.73], "O13": [2.63, 1.55, 0.39], "O14": [1.19, 3.8, 0.32], "O15": [4.67, 7.08, 9.78], "O16": [3.24, 2.9, 6.46], "O17": [1.28, 7.68, 4.29], "O18": [2.52, 5.21, 7.84], "O19": [7.47, 0.06, 6.06], "O20": [2.7, 5.44, 1.47], "O21": [10.28, 1.81, 4.56], "O22": [6.87, 7.38, 0.7], "O23": [0.3, 4.13, 6.04], "O24": [10.19, 2.56, 7.76], "O25": [10.8, 9.93, 1.43], "O26": [4.38, 7.54, 1.71], "O27": [7.12, 6.85, 3.22], "O28": [11.03, 7.25, 10.78], "O29": [4.79, 0.23, 5.97], "O30": [9.69, 4.94, 4.52], "O31": [9.7, 10.87, 9.05], "O32": [9.7, 5.46, 0.85], "O33": [10.07, 2.91, 2.05], "O34": [9.14, 7.84, 1.9], "O35": [2.51, 10.11, 5.38], "O36": [2.15, 5.13, 4.26], "O37": [9.0, 8.88, 10.55], "O38": [9.23, 0.97, 0.76], "O39": [6.36, 2.26, 7.9], "O40": [8.51, 8.19, 6.68], "O41": [6.8, 10.05, 9.03], "O42": [8.43, 10.26, 3.4], "O43": [9.81, 7.74, 4.38], "O44": [4.18, 0.34, 8.48], "O45": [7.2, 5.64, 5.64], "O46": [0.42, 6.78, 6.59], "O47": [3.89, 7.79, 4.62], "O48": [4.35, 9.53, 10.66], "O49": [1.83, 1.82, 8.64], "O50": [10.95, 10.18, 3.94], "O51": [1.6, 7.66, 1.62], "O52": [2.91, 10.03, 2.82], "O53": [8.48, 4.42, 7.31], "O54": [7.82, 2.66, 5.45], "O55": [4.72, 5.53, 3.45], "O56": [4.66, 5.13, 5.95], "O57": [5.74, 7.42, 6.9], "O58": [7.32, 7.23, 9.29], "O59": [0.99, 1.46, 6.32], "O60": [2.79, 7.69, 7.61], "O61": [0.53, 0.34, 10.2], "O62": [7.14, 1.96, 10.75], "O63": [0.31, 8.46, 8.47], "O64": [6.81, 9.99, 0.74], "O65": [9.6, 6.25, 8.82], "O66": [7.54, 4.67, 2.09], "O67": [2.15, 6.25, 10.26], "O68": [5.98, 4.94, 8.21], "O69": [3.77, 3.03, 2.38], "O70": [11.19, 6.23, 2.79], "O71": [7.97, 4.44, 10.28], "O72": [5.27, 4.54, 0.44], "Zr73": [6.42, 3.89, 6.37], "Zr74": [3.07, 7.94, 0.08], "Zr75": [6.74, 1.24, 4.27], "Zr76": [5.82, 5.89, 1.76], "Zr77": [6.13, 8.51, 10.31], "Zr78": [9.62, 4.12, 9.04], "Zr79": [8.42, 3.24, 0.89], "Zr80": [3.2, 1.03, 2.34], "Zr81": [0.26, 2.06, 0.53], "Zr82": [7.96, 0.06, 10.62], "Zr83": [11.11, 0.8, 8.26], "Zr84": [11.08, 8.49, 2.81], "Zr85": [0.84, 6.49, 8.65], "Zr86": [8.92, 6.85, 10.73], "Zr87": [10.99, 9.47, 10.43], "Zr88": [6.07, 3.49, 9.68], "Zr89": [9.68, 0.8, 2.75], "Zr90": [4.27, 6.28, 7.85], "Zr91": [3.67, 3.69, 4.51], "Zr92": [6.09, 0.3, 7.6], "Zr93": [0.67, 5.75, 0.69], "Zr94": [7.34, 8.83, 2.36], "Zr95": [0.93, 0.61, 4.47], "Zr96": [1.55, 3.49, 7.53], "Zr97": [9.26, 9.5, 5.44], "Zr98": [7.84, 6.55, 7.5], "Zr99": [3.29, 3.73, 0.51], "Zr100": [2.96, 0.88, 6.88], "Zr101": [2.69, -0.08, 9.9], "Zr102": [9.7, 3.31, 5.79], "Zr103": [1.42, 8.63, 6.53], "Zr104": [9.01, 5.92, 2.86], "Zr105": [5.75, 6.85, 4.9], "Zr106": [2.85, 6.77, 3.14], "Zr107": [4.32, 9.78, 4.24], "Zr108": [0.25, 5.83, 4.84], "H109": [6.11, 4.08, 3.5]}}, "gap_in_hse06_ev": 5.26, "gap_in_r2scan_ev": 4.09, "levels": [{"charges": "+1/0", "above_valence_edge_in_hse06_ev": 4.55, "below_conduction_edge_in_hse06_ev": 0.71, "above_valence_edge_in_r2scan_ev": 3.71, "notes_on_hse06": ["Here the spin changes on the atoms beside the H, and hardly on the H itself."]}, {"charges": "0/−1", "above_valence_edge_in_hse06_ev": 3.67, "below_conduction_edge_in_hse06_ev": 1.59, "above_valence_edge_in_r2scan_ev": 2.67, "notes_on_hse06": ["Here the spin changes on the atoms beside the H, and hardly on the H itself."]}, {"charges": "+1/−1", "above_valence_edge_in_hse06_ev": 4.11, "below_conduction_edge_in_hse06_ev": 1.15, "above_valence_edge_in_r2scan_ev": 3.19}], "vertical_levels": [{"from_charge": "0", "to_charge": "+1", "above_valence_edge_in_hse06_ev": 3.49, "below_conduction_edge_in_hse06_ev": 1.77}, {"from_charge": "−1", "to_charge": "0", "above_valence_edge_in_hse06_ev": 0.55, "below_conduction_edge_in_hse06_ev": 4.71}], "u_by_charge_in_hse06_ev": {"0": -0.89}, "states_in_hse06": [{"charge": "+1", "unpaired_electrons": 0, "carriers": "on or beside the defect", "lowest_of_the_charges_tried_at_fermi_levels": "below 4.11 eV", "formation_energy_in_hse06_ev": -3.51, "formation_energy_in_r2scan_ev": -2.64, "correction_included_in_hse06_ev": 0.09, "bonds_of_the_added_H": "O at 0.96 Å", "unpaired_electrons_tried_in_either_method": [0], "starts": {"HSE06": 1, "r²SCAN": 25}, "largest_force_ev_per_angstrom": 0.006, "relaxed_positions_of_atoms_that_moved_over_0.15_angstrom": {"O3": [2.66, 1.8, 4.12], "O11": [0.63, 1.1, 2.32], "O33": [10.07, 3.1, 2.13], "O38": [9.28, 1.16, 0.81], "O52": [2.88, 10.17, 2.87], "Zr80": [3.38, 1.06, 2.34], "H109": [10.3, 3.48, 2.98]}}, {"charge": "0", "unpaired_electrons": 1, "carriers": "on or beside the defect", "formation_energy_in_hse06_ev": 1.04, "formation_energy_in_r2scan_ev": 1.07, "bonds_of_the_added_H": "O at 0.97 Å", "atoms_with_most_spin": [{"atom": "Zr75", "spin": 0.47, "from_the_added_atom_angstrom": 2.5, "bonds": "O at 2.14, O at 2.19, O at 2.21, O at 2.23, O at 2.23, O at 2.36, O at 2.42 Å"}, {"atom": "Zr92", "spin": 0.14, "from_the_added_atom_angstrom": 5.2, "bonds": "O at 1.99, O at 2.06, O at 2.08, O at 2.09, O at 2.09 Å"}], "other_minima": [{"uncorrected_energy_over_this_in_hse06_ev": 0.83, "unpaired_electrons": 1}, {"uncorrected_energy_over_this_in_hse06_ev": 1.37, "unpaired_electrons": 1}], "unpaired_electrons_tried_in_either_method": [1], "starts": {"HSE06": 3, "r²SCAN": 27}, "largest_force_ev_per_angstrom": 0.039, "relaxed_positions_of_atoms_that_moved_over_0.15_angstrom": {"O12": [7.7, 2.01, 2.93], "O19": [7.5, -0.15, 6.19], "O38": [8.98, 1.0, 0.91], "O40": [8.62, 8.05, 6.66], "O52": [2.79, 10.1, 2.9], "O60": [2.99, 7.78, 7.43], "Zr75": [6.57, 1.02, 4.57], "Zr85": [0.7, 6.42, 8.65], "H109": [7.82, 2.84, 3.4]}}, {"charge": "−1", "unpaired_electrons": 0, "lowest_of_the_charges_tried_at_fermi_levels": "above 4.11 eV", "formation_energy_in_hse06_ev": 4.7, "formation_energy_in_r2scan_ev": 3.74, "correction_included_in_hse06_ev": 0.05, "bonds_of_the_added_H": "Zr at 2.01, Zr at 2.06 Å", "unpaired_electrons_tried_in_either_method": [0], "starts": {"HSE06": 1, "r²SCAN": 19}, "largest_force_ev_per_angstrom": 0.024, "relaxed_positions_of_atoms_that_moved_over_0.15_angstrom": {"O21": [9.9, 1.47, 4.7], "O23": [0.19, 4.3, 6.3], "O52": [3.1, 9.96, 2.69], "O59": [0.91, 1.55, 6.42], "O60": [2.99, 7.83, 7.39], "Zr85": [0.69, 6.46, 8.64], "Zr95": [0.77, 0.81, 4.53], "Zr102": [9.84, 3.25, 5.71], "H109": [11.54, 2.99, 4.57]}}]}